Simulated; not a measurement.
{"material": "amorphous Sb₃₈S₆₂", "family": "infrared chalcogenide glasses", "design": {"base": "S", "second": "Sb", "second_percent": 38, "third": null, "third_percent": 0, "fourth": null, "fourth_percent": 0}, "nominal_atomic_percent": {"S": 62.0, "Sb": 38.0}, "method": "One cell of this glass, which learned potentials quenched from the melt and DFT then relaxed. One cell's values scatter about the glass's. The melts were cooled under a load, which was chosen to bring six trial glasses near their measured densities. So fast a quench leaves more disorder than a real glass has, and the composition may really crystallise or unmix. VASP then calculated the cells in r²SCAN+rVV10 at one k-point, without spin. A cell counts as relaxed if no force is over 0.15 eV/Å. A learned potential proposes how the ions follow a strain or a field, and directions in which it slides are pinned. That can leave one cell's modulus a fifth too high. The moduli are Voigt's averages, an upper bound. Neighbours are counted within 0.4 Å of the sum of their covalent radii but not across four-membered rings, and their means are over the atoms. The mean bond length averages each kind of bond's median. The formation energy is from the elements' crystals and molecules, whose runs had their own cutoff and k-meshes, with no correction. The electrons' responses are plain r²SCAN's. The spectrum is of independent electrons on a finer mesh, with the empty bands raised by HSE06's shift. Tauc's line is fitted where α is 100,000 to 400,000 per cm. The index is at 1550 nm, from that spectrum alone. The index leaves out the defects' absorption, below the Tauc gap or under 0.25 eV in r²SCAN. A nearly gapless cell's index can be a fifth from the others'.", "check_against_measurements": {"summary": "Against measurements on chalcogenide films and glasses, this method's mean error, and its root-mean-square error in a change, were: density 3% low and 4% (32 cases, and 1 with no value); Young's modulus 14% low and 20% (32 cases); index 7% high and 11% (18 cases); dielectric constant κ 4% high and 24% (8 cases, and 2 with no value); Tauc gap 22% low and 29% (27 cases). Over amorphous materials of all sorts, they were 1% high and 2% for 50 bond lengths, and 1% high and 13% for 53 coordination numbers. Between like materials the Tauc gap did no better than predicting no change. There were too few cases to judge dielectric constant κ. No formation energy or thermal conductivity was compared.", "properties": {"density": {"bar": "met", "least_change_taken_as_resolved": "10%"}, "Young's modulus": {"bar": "missed, with an error in a change of 20%, against a bar of 13% and 44% for predicting no change", "least_change_taken_as_resolved": "22%"}, "refractive index": {"bar": "missed, with an error in a change of 11%, against a bar of 3.5% and 22% for predicting no change", "least_change_taken_as_resolved": "13%"}, "mean bond length": {"bar": "missed, with an error in a change of 2.7% among films, against a bar of 2% and 22% for predicting no change", "least_change_taken_as_resolved": "4%"}, "mean coordination number": {"bar": "missed, with an error in a change of 13% (15% among films), against a bar of 10% and 69% for predicting no change", "least_change_taken_as_resolved": "17%"}}, "failed": {"Tauc gap, between like materials": "an error in a change of 29%, against a bar of 9% and 24% for predicting no change"}}, "atoms_in_the_cell": {"S": 62, "Sb": 38}, "density_g_per_cm3": 4.074, "youngs_modulus_gpa": 21.051, "mean_bond_length_angstrom": 2.502, "formation_energy_ev_per_atom": -0.186, "bulk_modulus_gpa": 16.81, "shear_modulus_gpa": 8.151, "failures": [], "structure_from_the_learned_potential": {"cubic_cell_side_angstrom": 13.812, "positions_angstrom": {"S": [[11.824, 7.701, 12.022], [3.359, 3.888, 6.915], [11.548, 5.081, 3.209], [0.983, 0.991, 6.904], [7.192, 1.491, 12.964], [4.274, 10.694, 3.977], [5.693, 13.446, 10.241], [3.882, 10.747, 12.071], [11.195, 1.583, 3.149], [12.743, 8.583, 8.37], [10.166, 10.34, 10.229], [1.094, 6.7, 10.781], [4.987, 11.563, 7.352], [5.489, 2.075, 3.835], [9.339, 8.308, 7.195], [1.809, 7.081, 6.253], [9.763, 3.729, 0.428], [5.395, 7.274, 6.798], [8.246, 11.876, 12.957], [8.854, 3.301, 5.442], [6.74, 10.071, 10.227], [8.736, 6.871, 4.113], [0.486, 0.76, 1.168], [10.033, 3.492, 8.49], [1.14, 8.954, 3.066], [13.72, 5.696, 0.302], [1.987, 3.349, 2.102], [3.306, 5.338, 13.636], [10.162, 0.384, 9.899], [8.532, 0.002, 4.634], [1.152, 10.691, 6.064], [7.294, 9.38, 1.615], [1.921, 3.146, 4.135], [11.386, 0.648, 6.379], [12.227, 3.732, 11.509], [2.562, 13.524, 4.317], [4.0, 8.312, 1.419], [13.21, 12.005, 3.874], [1.307, 3.509, 9.515], [8.514, 11.965, 7.574], [6.088, 13.152, 2.104], [5.601, 7.107, 10.756], [3.236, 8.985, 9.099], [0.075, 0.482, 10.786], [0.202, 10.423, 11.285], [10.998, 0.563, 13.324], [9.993, 11.754, 2.261], [2.477, 12.562, 9.504], [12.746, 12.269, 8.563], [6.81, 4.929, 8.269], [12.856, 11.008, 0.259], [8.652, 7.861, 12.551], [7.827, 4.556, 11.671], [11.573, 8.454, 2.184], [7.265, 10.196, 4.826], [12.835, 3.911, 6.292], [4.581, 3.431, 10.483], [6.746, 6.102, 1.098], [3.433, 0.82, 12.773], [4.439, 5.261, 3.417], [2.358, 11.718, 1.222], [5.914, 1.55, 7.336]], "Sb": [[8.789, 1.999, 3.231], [1.799, 11.247, 3.652], [0.635, 2.685, 11.747], [1.889, 5.866, 1.761], [7.987, 6.687, 10.468], [12.791, 2.027, 7.943], [0.11, 8.552, 5.286], [6.93, 3.021, 9.87], [11.913, 3.32, 1.479], [10.81, 10.39, 7.87], [0.724, 10.474, 8.928], [8.277, 12.14, 10.164], [11.85, 12.626, 10.875], [2.888, 0.405, 1.453], [6.385, 8.159, 13.43], [10.021, 6.573, 1.973], [5.649, 13.355, 12.715], [10.088, 2.51, 12.009], [12.616, 6.608, 9.975], [9.219, 1.362, 7.178], [0.472, 1.064, 4.499], [3.514, 8.876, 6.594], [7.012, 9.94, 7.324], [6.002, 13.6, 4.543], [5.723, 7.471, 2.999], [12.329, 12.892, 1.755], [3.359, 2.145, 8.663], [8.743, 13.765, 0.572], [5.654, 3.511, 5.922], [10.573, 10.061, 0.574], [4.56, 5.874, 8.806], [4.936, 4.203, 1.264], [9.462, 9.095, 4.822], [1.841, 12.339, 11.928], [10.609, 4.839, 6.508], [4.966, 10.77, 1.592], [0.316, 7.795, 12.867], [4.548, 11.135, 9.73]]}}, "structure_relaxed_by_dft": {"cubic_cell_side_angstrom": 13.918, "positions_angstrom": {"S": [[12.034, 8.016, 12.144], [3.324, 4.15, 7.0], [11.709, 5.015, 3.215], [0.977, 1.061, 6.902], [7.472, 1.425, 12.981], [4.288, 10.781, 4.034], [6.099, 13.474, 10.311], [4.002, 11.008, 12.196], [11.154, 1.445, 3.097], [12.941, 8.911, 8.471], [10.343, 10.407, 10.272], [1.033, 6.816, 10.739], [5.136, 11.601, 7.408], [5.276, 2.215, 3.941], [9.595, 8.407, 7.267], [1.724, 7.226, 6.529], [9.812, 3.784, 0.497], [5.396, 7.343, 6.799], [8.559, 11.863, 12.91], [8.836, 3.23, 5.4], [6.901, 10.12, 10.471], [8.898, 6.844, 4.196], [0.322, 0.675, 1.39], [9.96, 3.227, 8.532], [1.216, 8.961, 3.16], [13.696, 5.711, 0.16], [1.959, 3.333, 2.047], [3.241, 5.445, 13.79], [9.97, 0.125, 10.176], [8.316, 13.837, 4.531], [1.066, 10.849, 6.04], [7.492, 9.368, 1.684], [1.715, 3.183, 4.087], [11.389, 0.5, 6.368], [12.068, 4.099, 11.306], [2.557, 13.6, 4.349], [4.099, 8.345, 1.445], [13.268, 12.031, 3.744], [1.049, 3.657, 9.479], [8.528, 12.014, 7.783], [5.665, 13.517, 2.08], [6.056, 7.181, 10.725], [3.379, 9.092, 9.294], [13.855, 0.654, 10.932], [0.359, 10.664, 11.38], [11.24, 0.465, 13.579], [10.233, 11.875, 2.214], [2.714, 12.846, 9.639], [12.868, 12.492, 8.715], [6.945, 4.931, 8.297], [12.955, 11.132, 0.172], [8.899, 7.787, 12.708], [7.988, 4.417, 11.702], [11.759, 8.48, 2.298], [7.367, 10.236, 4.974], [12.786, 3.851, 6.372], [4.588, 3.453, 10.485], [6.788, 6.036, 1.166], [3.759, 0.837, 13.031], [4.342, 5.387, 3.483], [2.468, 11.785, 1.223], [5.84, 1.673, 7.37]], "Sb": [[8.735, 1.93, 3.205], [1.796, 11.289, 3.674], [0.32, 2.955, 11.754], [1.67, 5.813, 1.734], [8.413, 6.591, 10.592], [12.815, 1.898, 7.957], [0.094, 8.654, 5.369], [6.786, 2.803, 9.578], [11.977, 3.219, 1.499], [10.946, 10.568, 7.873], [0.79, 10.783, 8.99], [8.43, 12.091, 10.307], [12.013, 12.677, 11.07], [3.199, 0.279, 1.625], [6.639, 8.143, 13.597], [10.198, 6.589, 2.043], [5.83, 13.409, 12.817], [9.976, 2.864, 12.105], [12.625, 6.897, 10.033], [9.205, 1.216, 7.07], [0.42, 1.034, 4.462], [3.503, 8.953, 6.754], [7.085, 9.924, 7.419], [5.748, 13.822, 4.578], [5.815, 7.463, 3.033], [12.45, 12.989, 1.626], [3.086, 2.358, 8.702], [8.967, 13.83, 0.419], [5.586, 3.697, 5.958], [10.758, 10.021, 0.622], [4.756, 5.989, 8.882], [4.796, 4.247, 1.369], [9.569, 9.101, 4.879], [1.987, 12.565, 12.024], [10.555, 4.708, 6.672], [4.95, 10.689, 1.635], [0.436, 7.814, 12.919], [4.668, 11.221, 9.803]]}}, "run_times": ["melt and quench on a learned NEP in LAMMPS, and an anneal on PET-MAD-S 1.6, 6 runs (100 atoms): 754 to 1,293 s each on 4 vCPUs (AMD EPYC, Intel Xeon).", "r²SCAN+rVV10 relaxation in VASP, 6 runs (100 atoms): 490 to 1,755 s each on 16 vCPUs (AMD EPYC, Intel Xeon).", "r²SCAN response to a field in VASP, 3 runs (100 atoms): 1,198 to 2,361 s each on 16 vCPUs (AMD EPYC, Intel Xeon).", "r²SCAN+rVV10 force constants in VASP, with no result: 319 s on 16 vCPUs (AMD EPYC).", "r²SCAN+rVV10 elastic constants in VASP, 5 runs (100 atoms): 623 to 1,198 s each on 16 vCPUs (AMD EPYC, Intel Xeon).", "HSE06 levels in VASP, 3 runs (100 atoms): 162 to 205 s each on 16 vCPUs (AMD EPYC, Intel Xeon).", "r²SCAN optical spectrum in VASP, 3 runs (100 atoms): 393 to 711 s each on 16 vCPUs (AMD EPYC, Intel Xeon).", "r²SCAN+rVV10 force constants in VASP, 2 runs (100 atoms): 436 to 551 s each on 16 vCPUs (AMD EPYC, Intel Xeon)."]}